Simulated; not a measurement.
{"formula": "VO2", "space_group": "P1", "property": "band gap", "method": {"name": "HSE06, without phonons or spin–orbit coupling", "program": "dft", "known_error": "In our tests on seven magnetic oxides of Ti or V, HSE06's gap was 0.9 to 2.2 eV wider than the measured one."}, "notes": ["The least direct gap is taken within one spin.", "HSE06's band edges were sought on its k-mesh, at points where the ground state's bands lie at or near their edges, and where its own levels pointed to a narrower gap. So a place that symmetry doesn't fix is usually taken from those bands, and is only rough.", "HSE06 can hold up moments and open a false gap in a compound that is really a metal, as many with one d electron or a mixed valence are.", "Coordinates of k are in the reciprocal axes of the conventional cell.", "The remaining notes are on the crystal's structure and ground state.", "r²SCAN+U can choose the wrong magnetic order, or give one to a crystal that really has none.", "A U can give moments to a compound with one d electron that really has none, as it does the metal SrVO₃, and VO₂, whose ions really pair.", "With a U, an order of the d orbitals can distort a crystal far more than it really does."], "caution": "The crystal's structure or ground state is in some doubt; see the notes after the results.", "values": {"band_gap_eV": 1.82, "gap_type": "indirect", "valence_top_at": "near k = (0.35, 0.09, −0.3)", "conduction_bottom_at": "zone-boundary point k = (0, 0.5, 0)", "least_direct_gap_eV": 1.94, "least_direct_gap_at": "zone-boundary point k = (0, 0, 0.5)", "sizes_of_the_largest_moments_within_atomic_spheres_μB": {"V": 0.85}}, "measured": ["Measured on VO2 (monoclinic): band gap 0.6 eV (semiconducting phase, approximate value).", "Measured on VO2 (phase not stated): band gap 0.67 eV (semiconducting state, below transition).", "Measured on VO2 (monoclinic, P21/c): optical gap 0.62 eV (semiconducting phase, just below the 340 K transition, optical measurements)."], "structure": {"cell": {"a": 4.527, "b": 7.328, "c": 7.349, "alpha": 60.96, "beta": 89.51, "gamma": 89.96}, "sites": [["V", "1a", 0, 0, 0], ["V", "1a", 0.0004, 0.6836, 0.8184], ["V", "1a", 0.4875, 0.601, 0.2102], ["V", "1a", 0.4916, 0.391, 0.688], ["V", "1a", 0.5051, 0.8527, 0.4249], ["V", "1a", 0.5069, 0.2873, 0.1165], ["V", "1a", 0.9883, 0.1641, 0.5202], ["O", "1a", 0.2331, 0.8999, 0.5714], ["O", "1a", 0.2362, 0.1947, 0.732], ["O", "1a", 0.2385, 0.7512, 0.0238], ["O", "1a", 0.2531, 0.0412, 0.1554], ["O", "1a", 0.2626, 0.4765, 0.8712], ["O", "1a", 0.2699, 0.3287, 0.296], ["O", "1a", 0.3213, 0.6066, 0.444], ["O", "1a", 0.7294, 0.2265, 0.9277], ["O", "1a", 0.7292, 0.813, 0.2033], ["O", "1a", 0.7349, 0.6551, 0.6425], ["O", "1a", 0.7393, 0.0944, 0.3472], ["O", "1a", 0.749, 0.5218, 0.0557], ["O", "1a", 0.7506, 0.363, 0.4919], ["O", "1a", 0.8374, 0.9432, 0.7805]], "relaxed_in": "r²SCAN+U (U = 1 eV on V)", "starting_structure": "a calculated one from the Open Quantum Materials Database"}, "ground_state": {"method": "r²SCAN+U", "program": "dft", "energy_above_hull_meV_per_atom": 33, "band_gap_eV": 0.42, "magnetic_order": "ferromagnetic"}, "notes_on_the_results": {"notes": ["Both edges belong to the majority spin.", "The remaining notes are on the crystal's structure and ground state.", "The crystal's relaxation began in space group P3 with 21 atoms in the primitive cell, and didn't keep that symmetry.", "The crystal lies 33 meV per atom above another structure of this formula, one from our own calculations in space group P2_1/c.", "Another structure of this formula, a measured one (COD 3000344) in space group P2_1/c, lies 24 meV per atom below the crystal."]}, "run_times": {"this_property": ["HSE06 single point with band energies (21 atoms, 45 k-points, bands at 9 k-points, spin-polarised): 2.9 min on 16 vCPUs (AMD EPYC)."]}}